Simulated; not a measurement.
{"formula": "BaAl5", "space_group": "P6/mmm", "property": "optical response and colour of a metal", "method": {"name": "r²SCAN", "program": "dft", "known_error": "In our tests on 21 metals, its reflectance near 633 nm missed the measured one by 4 percentage points in the median, but by 19 to 28 in copper, TiN and AuAl₂, and in an earlier test by 38 in VN."}, "notes": ["The spectrum is that of independent particles, without local fields or spin–orbit coupling. The free electrons' damping isn't calculated, but taken as 0.1 eV. The transitions between bands are smeared by 0.1 eV, and their lifetimes, which would smooth peaks and dips, are left out.", "A reflectance is a flat surface's at normal incidence, and the colour is that of its mirror reflection in daylight. They and ε are means over polarisations. The film is free-standing and has that mean ε, and the sunlight is AM1.5G. The sphere is far smaller than the wavelength, and a value for a range is a mean over photon energy. The dip is the lowest clear local minimum from 390 to 750 nm, and its place is only rough.", "The lowest plasmon is taken as the first energy at which ε₁ rises through zero with an ε₂ under 2, or under 5 if that zero is sharp. The strongest peak of energy loss can lie far higher. Over 8 eV ε₁ often grazes zero, so the plasmon can be many eV wide, and another zero could have counted. Its energy hasn't been tested against measurement."], "values": {"unscreened_plasma_energy_of_free_electrons_eV": 5.93, "least_unscreened_plasma_energy_over_polarisations_eV": 5.47, "polarisation_of_plasmon_and_onset": "along c", "lowest_plasmon_eV": 12.07, "interband_onset_eV": null, "reflectance_percent": {"450 nm": 73, "550 nm": 67, "633 nm": 64, "650 nm": 65}, "permittivity_at_633_nm": {"ε1": -9.1, "ε2": 28}, "dip_in_reflectance": {"wavelength_nm": 740, "reflectance_percent": 62}, "interband_ε2": {"0.5 eV": 77, "0.75 eV": 72, "1 eV": 47, "1.25 eV": 27, "1.5 eV": 24, "2 eV": 27, "3 eV": 13, "5 eV": 3.2}, "plasmonic_quality_−ε1/ε2_at_633_nm": 0.32, "colour_CIELAB": {"L*": 85, "a*": -1, "b*": -5, "C*": 5}, "sunlight_absorbed_by_an_opaque_piece_percent": 28, "daylight_through_a_10_nm_film_percent": 13, "width_of_hyperbolic_range_eV": 0.0, "absorption_of_a_small_sphere_in_water_um2_per_um3": {"400 to 700 nm": 9.3, "700 to 1350 nm": 4.0}, "mean_interband_ε2_from_800_to_2500_nm": 47}, "structure": {"cell": {"a": 5.914, "c": 4.313}, "sites": [["Ba", "1a", 0, 0, 0], ["Al", "2c", "1/3", "2/3", 0], ["Al", "3g", 0.5, 0, 0.5]], "relaxed_in": "r²SCAN", "starting_structure": "a calculated one from the Open Quantum Materials Database"}, "ground_state": {"method": "r²SCAN", "program": "dft", "energy_above_hull_meV_per_atom": 76, "magnetic_order": "none"}, "notes_on_the_results": {"notes": ["The free electrons' plasma energy is 5.93 eV (5.5 across c and 6.8 along c). The plasmon is given for light polarised along c, where the crystal conducts best. With the transitions between bands, the lowest plasmon lies at 12.07 eV, where that polarisation's ε₁ rises through zero and ε₂, with the free electrons' part, is 0.16.", "Up to 8 eV, the mean ε₂ of the transitions between bands has a local peak of 31 at 1.8 eV. For light polarised along c, the ε₂ of the transitions between bands is already over 1 at 0.3 eV, the lowest energy that is looked at, so no onset is given. A clear window, in which it stays under 1 just above the plasmon, is looked for only where the plasmon lies under 5 eV.", "At 633 nm, by axis, ε is −4.7 + 24i across c and −18 + 36i along c. Depending on the polarisation, it reflects 60% across c and 72% along c, a contrast of 12 points.", "The absorption of a small sphere of it in water has no strong, clear peak between 0.5 and 5 eV, but rises to 97 μm² per μm³ by 5 eV. The sphere's plasmon needs ε₁ near −3.5 and a small ε₂."]}, "run_times": {"this_property": ["r²SCAN single point with independent-particle optics (6 atoms, 640 k-points, 57 bands, k·p interpolation between the k-points): 31 s on 4 vCPUs (AMD EPYC)."]}}